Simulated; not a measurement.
{"formula": "Cd2ZnS3", "space_group": "Imm2", "property": "lattice thermal conductivity", "of": {"temperature_K": 600}, "method": {"name": "the phonons' Boltzmann equation with three-phonon, four-phonon and isotope scattering, and wave-like tunnelling between branches, on forces from r²SCAN", "program": "The DFT code, phono3py 4.13 and FourPhonon 1.3, with our own scripts for the force constants", "known_error": "In our tests near 300 K, some in PBEsol, crystals that were too anharmonic for this method or had imaginary modes came out at 0.3 to 4 times the measured value."}, "notes": ["Cd and Zn are ordered here on sites with like surroundings, over which a real sample may mix them at random. The conductivity is the ordered model's. Scattering by disorder is left out, so the disordered alloy's may be several times lower, above all where it mixes unlike masses.", "An element's sites are numbered in the order in which the structure lists them.", "Wavevectors q are in the reciprocal axes of the conventional cell. After ≡ comes the shortest equivalent one.", "The remaining notes are on the crystal's structure and ground state.", "The gap in r²SCAN is typically 20 to 30% too narrow, by our tests."], "caution": "Some of these results are doubtful; see the notes after them.", "values": {"conductivity_W_per_m_K": null}, "structure": {"cell": {"a": 4.013, "b": 12.119, "c": 5.743}, "sites": [["Cd", "4d", 0, 0.3368, 0], ["Zn", "2a", 0, 0, 0.0013], ["S", "2b", 0, 0.5, 0.7219], ["S", "4d", 0, 0.1578, 0.7689]], "relaxed_in": "r²SCAN", "starting_structure": "a calculated one from the Alexandria database"}, "ground_state": {"method": "r²SCAN", "program": "dft", "energy_above_hull_meV_per_atom": 12, "magnetic_order": "none"}, "notes_on_the_results": {"notes": ["The conductivity isn't settled, since in displacements as large as thermal motion's at 600 K the cubic forces are 31.8% of the harmonic ones, and we trust force constants of the lattice at rest only up to 30%. Its phonons' widths are on average 2.6% of their frequencies. The fitted force constants give no imaginary phonon.", "The solution itself came to 4.10 W/(m K), as a mean over directions. That and the figures below may be far off, and count as no values. In our tests, crystals that were too anharmonic mostly came out at 0.4 to 0.9 times their measured conductivities, but CuI at 4 times. The force constants were fitted to the forces in 244 randomly displaced supercells, with Born charges found by perturbation theory with r²SCAN.", "By direction, the solution came to 4.44 W/(m K) along a, 3.74 along b and 4.11 along c.", "The heat capacity is 1.74 MJ/(m³ K). In displacements as large as classical thermal motion's, the cubic forces are 32% of the harmonic ones. The strongest bonds set that figure, which says little of a loosely held atom. Over all the modes, most of which carry little heat, the phonons' widths are on average 2.6% of their frequencies, and would be 1.5% without four-phonon scattering. Four-phonon collisions make 36% of the scattering of those that carry the heat.", "Half of the heat is carried by phonons below 36 cm⁻¹, and nine tenths below 82, in a spectrum that reaches 324 and whose widest gap runs from 171 to 235. Half is carried by free paths of over 64 nm, in modes that hold 0.80% of the heat capacity. Half is carried by phonons that are faster than 2.2 km/s, and half by those that live longer than 27 ps. These medians follow whichever modes still carry the heat, so more scattering can raise them.", "By frequency, in steps of 20 cm⁻¹ from zero, the shares of the heat are 17, 40, 23, 9, 4 and 2%, with 4% above 120. By branch, counted from the lowest at each wavevector, the first 6 carry 26, 31, 22, 6, 4 and 2%, and the other 12 together 9%.", "These are the 8 modes with the largest shares of the heat on this mesh of 2,210 wavevectors, each with its number of equivalent wavevectors, its frequency, speed and lifetime, and their joint share: branch 2 at q = (0, 0, 1/13), ×2, 11 cm⁻¹, 2.5 km/s, 390 ps, 2.6%; branch 3 at q = (0, 0, 1/13), ×2, 19 cm⁻¹, 4.3 km/s, 120 ps, 2.3%; branch 3 at q = (0, 1/5, 0), ×2, 25 cm⁻¹, 4.5 km/s, 78 ps, 2.2%; branch 3 at q = (1/17, 0, 1/13), ×4, 33 cm⁻¹, 4.8 km/s, 45 ps, 2.2%; branch 3 at q = (1/17, 1/5, 1/13), ×8, 38 cm⁻¹, 4.3 km/s, 28 ps, 1.9%; branch 3 at q = (1/17, 0, 0), ×2, 23 cm⁻¹, 4.5 km/s, 75 ps, 1.9%; branch 3 at q = (1/17, 1/5, 0), ×4, 31 cm⁻¹, 4.1 km/s, 50 ps, 1.9%; branch 1 at q = (1/17, 1/5, 0), ×4, 16 cm⁻¹, 2.5 km/s, 110 ps, 1.5%. The modes nearest Γ also stand for the longer waves that the mesh misses, so their shares, and those of the lowest frequencies, depend on the mesh. The four-phonon rates are sampled at random, so the lifetime and share of a mode that is scattered mostly that way can be far off.", "It would be 71% higher without four-phonon scattering, 1% higher with one isotope of each element, and the same by relaxation times, which treat every collision as resisting the flow. Tunnelling between modes gives 3% of it, or 0.13 W/(m K), which is left out of the shares of the heat above. Our own correction for the longest sound waves, which phono3py's mesh samples poorly, gives 11% of the conductivity. In grains of 100 nm, whose walls scatter every phonon, it is 2.46 W/(m K), or 60% as much. Of the heat in those grains, tunnelling aside, half is carried below 47 cm⁻¹ and nine tenths below 106, and the lowest three branches carry 67%. With the bulk crystal's tunnelling, the conductivity within such a grain is 2.84 W/(m K) along a, 2.19 along b and 2.34 along c. Tunnelling isn't calculated again for the mean values without four-phonon scattering, with one isotope of each element and in grains, but is held at 0.13 W/(m K).", "By the fitted force constants, the lowest optical mode at Γ is 52 cm⁻¹, moving the atoms mostly along a, with 87% of its kinetic energy on Cd and 13% on S (13% on S2); and the lowest mode of the waves that double the cell, at the zone-boundary point q = (0, 0, 1) ≡ (0, 1, 0), is 38 cm⁻¹, moving the atoms mostly along a, with 59% of its kinetic energy on Cd, 21% on S (13% on S2) and 19% on Zn. Under 40 cm⁻¹ the fit can be off by tens of cm⁻¹, and can hide a weak instability.", "A separate calculation of its harmonic spectrum, by frozen waves, found no imaginary mode at its own wavevectors."]}, "run_times": {"this_property": ["Drawing of randomly displaced supercells: 1 s on 4 vCPUs (AMD EPYC).", "r²SCAN single point, 244 runs: from 9 s (18 atoms, 12 k-points) to 31 s (30 atoms, 12 k-points) on 4 vCPUs (AMD EPYC), summing to 72 min.", "r²SCAN single point, 4 runs: from 9 s (18 atoms, 48 k-points) to 21 s (30 atoms, 32 k-points) on 16 vCPUs (AMD EPYC), summing to 60 s.", "r²SCAN DFPT permittivity and Born charges with their ground state (6 atoms, 120 k-points, 540-point k-mesh for the density and further k-points of its own for the field's response): 31 s on 16 vCPUs (AMD EPYC).", "phono3py and FourPhonon, phonon Boltzmann transport with three-phonon scattering and randomly sampled four-phonon processes, after a fit of force constants to given forces (6 atoms, 2,210 three-phonon q-points): 6.7 min on 16 vCPUs (AMD EPYC).", "Together these used 7.0 vCPU-hours."]}}